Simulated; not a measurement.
{"formula": "SnH5C2PO3", "space_group": "Cc", "property": "piezoelectric response", "method": {"name": "r²SCAN+rVV10, from the Berry phases and stresses of strained cells, the Born charges and the vibrations at Γ, at 0 K, with the response to a field in r²SCAN", "program": "dft", "known_error": "In our tests of r²SCAN on three crystals like wurtzite, d₃₃ was 2 to 20% from the measured one, and a soft crystal's coefficients, or those whose electrons' and atoms' parts largely cancel, can be much further off."}, "notes": ["The H nuclei's zero-point motion is left out, and can change the response greatly where a hydrogen bond is short or a group of atoms turns easily.", "The coefficients are the independent ones of one domain, in Voigt's notation, with x along a and y in the plane of a and b. e is for a held strain, and d for a free crystal. Both change sign in the inverted crystal.", "The values leave out spin–orbit coupling.", "The remaining notes are on the crystal's structure and ground state.", "The gap in r²SCAN+rVV10 is typically 20 to 30% too narrow, by our tests."], "structure": {"cell": {"a": 4.597, "b": 18.291, "c": 6.396, "beta": 99.19}, "sites": [["Sn", "4a", 0, 0.0707, 0], ["H", "4a", 0.0702, 0.2632, 0.188], ["H", "4a", 0.1562, 0.3739, 0.8399], ["H", "4a", 0.2418, 0.2433, 0.9662], ["H", "4a", 0.3222, 0.1696, 0.366], ["H", "4a", 0.411, 0.3044, 0.1615], ["C", "4a", 0.0313, 0.3497, 0.9548], ["C", "4a", 0.1988, 0.2866, 0.0749], ["P", "4a", 0.4401, 0.0774, 0.621], ["O", "4a", 0.2245, 0.4647, 0.2136], ["O", "4a", 0.231, 0.0273, 0.4747], ["O", "4a", 0.3017, 0.1122, 0.7995]], "relaxed_in": "r²SCAN+rVV10", "starting_structure": "a measured one from the Crystallography Open Database"}, "values": {"largest_longitudinal_e_C_per_m2": 0.47, "largest_longitudinal_d_pC_per_N": 19.0, "largest_shear_d_pC_per_N": null, "size_of_hydrostatic_d_pC_per_N": 16.1, "largest_longitudinal_g_mV_m_per_N": 281, "largest_thickness_coupling_k2_percent": 12.4, "largest_shear_thickness_coupling_k2_percent": 5.6, "largest_clamped_film_e31f_C_per_m2": 0.36, "largest_harvesting_figure_GPa": 2.0, "e_C_per_m2": {"e11": 0.22, "e12": 0.0, "e13": 0.19, "e15": -0.08, "e24": 0.01, "e26": -0.05, "e31": -0.29, "e32": 0.0, "e33": -0.42, "e35": 0.0}, "d_pC_per_N": null, "elastic_constants_GPa": {"C11": 46.7, "C12": 4.4, "C13": 17.5, "C22": 28.3, "C23": 8.2, "C33": 27.6, "C44": 11.6, "C55": 23.9, "C66": 5.5, "C15": 5.3, "C25": 5.1, "C35": 7.3, "C46": 4.5}}, "ground_state": {"method": "r²SCAN+rVV10", "program": "dft", "energy_above_hull_meV_per_atom": 17, "magnetic_order": "none"}, "notes_on_the_results": {"notes": ["The longitudinal e is largest in size along (x, y, z) = (−0.50, 0.00, 0.87), at −0.47 C/m². Of that, +0.17 comes from the electrons with the atoms held, and −0.64 from the atoms' shifts.", "A plate's most nearly longitudinal thickness vibration has a coupling k² of up to 12.4%, with the plate's normal along (x, y, z) = (−0.19, 0.00, 0.98). Along it, the static permittivity with the cell held is 6.6, and the stiffness against stretching is 25 GPa. A shear thickness vibration's k² is up to 5.6%, with the normal along (x, y, z) = (0.04, 0.59, 0.81). Its motion is along (x, y, z) = (0.22, 0.73, −0.65), with an e of 0.17 C/m² in size and a stiffness at zero field of 9.9 GPa. The static permittivity along that normal is 5.5.", "In a film that its substrate holds in the plane, the transverse coefficient e₃₁,f, which is the charge on its faces for a stretch in the plane, is up to 0.36 C/m² in size, with the film's normal along (x, y, z) = (−0.74, 0.23, 0.63). With that normal, e₃₁,f is −0.36 C/m² for a stretch along (x, y, z) = (0.64, −0.05, 0.77), against −0.02 for one across that. Of the −0.36, −0.06 comes from the electrons with the atoms held, and −0.30 from the atoms' shifts, to which the vibration at 254 cm⁻¹ (34% O, 27% Sn, 17% H, 13% C and 10% P, by kinetic energy) gives −0.23. The harvesting figure e₃₁,f²/ε is up to 2.0 GPa, with the normal along (x, y, z) = (−0.72, 0.32, 0.62), where the film's relative permittivity is 7.5.", "The strain coefficients d are too unsure to count one by one, since together they would change by more than a quarter with C₁₁, C₂₂, … C₆₆ each 1 GPa stiffer and the vibrations stiffer by their likely error. Most of that change comes from the vibrations, the lowest of which is at 60 cm⁻¹. So stiffened, the largest shear coefficient would be 15.8 pC/N. The largest longitudinal d is less sensitive, and is 19.0 pC/N in size, with the field along (x, y, z) = (−0.26, 0.00, 0.96). A plate's largest voltage coefficient g is less sensitive, and is 281 mV m/N in size, with the field along c, which is (x, y, z) = (−0.16, 0.00, 0.99). The hydrostatic coefficient, which is the polarisation that an equal pressure on all sides gives, is less sensitive, and is 16.1 pC/N in size.", "Those oversensitive figures came out as follows: the largest shear coefficient 22.7 pC/N."]}, "run_times": {"this_property": ["r²SCAN+rVV10 finite-difference Γ-point phonons with their ground state (24 atoms, 40 k-points): 3.5 min on 16 vCPUs (AMD EPYC).", "r²SCAN DFPT permittivity and Born charges with their ground state (24 atoms, 40 k-points, further k-points of its own for the field's response): 10 s on 16 vCPUs (AMD EPYC).", "r²SCAN+rVV10 single point with Berry-phase polarisation, 9 runs (24 atoms, 144 k-points): 9 to 21 s each on 16 vCPUs (AMD EPYC), summing to 2.2 min.", "Together these used 94 vCPU-minutes."]}}